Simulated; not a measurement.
{"formula": "BiNbSe", "space_group": "C2/m", "property": "plasma frequency and Fermi velocity", "method": {"name": "r²SCAN", "program": "The DFT code and BoltzTraP2 26.3.1", "known_error": "In our tests on 28 metals, its plasma frequencies missed the measured ones by 13% in the median and were mostly too high, most of all in the magnets Fe and FeSn, at 1.7 and 2.6 times the measured."}, "notes": ["BoltzTraP2 interpolated the bands from 427 irreducible k-points. The sums over the Fermi surface are at 300 K, without spin–orbit coupling. The plasma frequency is Drude's, unscreened. All electrons are taken to have one mean free path λ, which isn't calculated. Correlations that make electrons heavier are left out."], "values": {"plasma_frequency_eV": 3.4, "rms_fermi_velocity_1e5_m_per_s": 5.55, "resistivity_times_mean_free_path_1e-16_ohm_m2": 24.6, "lowest_plasma_frequency_eV": 1.96, "highest_plasma_frequency_eV": 4.13, "resistivity_times_mean_free_path_along_best_axis_1e-16_ohm_m2": 18.7, "resistivity_times_mean_free_path_along_worst_axis_1e-16_ohm_m2": 66.6}, "structure": {"cell": {"a": 15.788, "b": 3.442, "c": 5.332, "beta": 94.52}, "sites": [["Bi", "4i", 0.0492, 0, 0.2609], ["Nb", "4i", 0.2905, 0, 0.6884], ["Se", "4i", 0.3248, 0, 0.2176]], "relaxed_in": "r²SCAN", "starting_structure": "a calculated one from the Alexandria database"}, "ground_state": {"method": "r²SCAN", "program": "dft", "energy_above_hull_meV_per_atom": 81, "magnetic_order": "none"}, "notes_on_the_results": {"notes": ["The plasma frequency is 4.13 eV along b, 3.71 along c and 1.96 normal to the bc plane, with a root mean square of 3.40. On their own k-mesh, these sums have 0.35 states per eV and atom at the Fermi level.", "The resistivity times λ is 18.7 × 10⁻¹⁶ Ω m² along b, 18.7 along c and 66.6 normal to the bc plane, with a harmonic mean of 24.6."]}, "run_times": {"this_property": ["r²SCAN single point with band energies (6 atoms, 288 k-points, bands at 152 k-points): 21 s on 4 vCPUs (AMD EPYC).", "r²SCAN single point with band energies, 2 runs (6 atoms, 288 k-points): 11 s (bands at 320 k-points) and 12 s (bands at 427 k-points) on 16 vCPUs (AMD EPYC).", "BoltzTraP2, band interpolation and Boltzmann transport, 2 runs (6 atoms, 4 bands): 4 s (152 irreducible k-points) and 6 s (427 irreducible k-points) on 4 vCPUs (AMD EPYC).", "Together these used 8.2 vCPU-minutes."]}}